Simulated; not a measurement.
{"material": "amorphous Si₅₃Zn₁₈B₁₆Al₁₃ oxide", "nominal_atomic_percent": {"Al": 4.86, "B": 5.98, "O": 62.62, "Si": 19.81, "Zn": 6.73}, "how_its_cells_were_made": "The learned potential PET-MAD-S 1.6 cooled 6 melts of about 99 atoms (starting temperature 3800 to 4400 K) at 110 to 120 K/ps, with its pressure corrected to DFT's, to 45% of their starting temperature, and then to 300 K in a few ps. VASP, in r²SCAN+rVV10 without spin, then relaxed each glass's atoms and volume at 0 K. Springs kept the hot anions from pairing. So fast a quench leaves more disorder than a real glass has, and the composition may really crystallise or unmix.", "cell": "Number 2 of 6. One cell's values scatter about the glass's.", "atoms_in_the_cell": {"Al": 6, "B": 6, "O": 62, "Si": 19, "Zn": 6}, "structure": {"method": "A learned potential's quench, last relaxed in r²SCAN+rVV10 by our DFT code.", "cubic_cell_side_angstrom": 11.066, "positions_angstrom": {"Al": [[4.75, 6.6, 6.07], [10.21, 0.99, 1.42], [3.58, 2.44, 0.68], [2.37, 5.75, 7.8], [8.89, 10.69, 10.51], [6.25, 10.76, 4.27]], "B": [[6.05, 7.37, 0.49], [5.48, 4.1, 5.41], [7.45, 8.77, 6.01], [4.31, 9.02, 4.99], [5.79, 1.69, 10.71], [2.47, 5.38, 2.66]], "O": [[9.82, 10.21, 6.9], [5.52, 5.19, 9.28], [5.36, 10.28, 8.76], [7.25, 10.39, 0.09], [10.54, 7.59, 1.65], [9.57, 1.23, 10.81], [3.42, 9.04, 6.14], [1.0, 7.98, 5.96], [6.59, 2.26, 0.56], [6.12, 6.31, 1.35], [6.55, 10.77, 2.53], [5.32, 7.32, 7.67], [10.3, 9.51, 3.45], [10.75, 2.95, 1.47], [1.41, 7.69, 11.04], [9.46, 9.41, 9.45], [0.7, 5.71, 7.4], [9.26, 3.45, 8.44], [7.64, 8.96, 7.38], [8.45, 1.93, 6.38], [4.76, 7.76, 4.67], [8.14, 8.64, 2.05], [8.49, 4.08, 0.81], [3.83, 2.41, 2.39], [1.68, 9.9, 4.29], [1.94, 2.87, 0.31], [1.34, 10.48, 6.86], [7.96, 0.1, 8.66], [2.59, 7.37, 8.6], [3.32, 5.79, 6.39], [0.49, 0.54, 2.45], [9.42, 4.27, 3.41], [10.88, 5.89, 4.89], [0.5, 5.28, 0.6], [6.14, 1.69, 9.39], [7.31, 9.77, 5.15], [6.63, 1.41, 4.46], [6.11, 0.86, 6.88], [9.71, 7.2, 6.84], [3.81, 5.18, 2.95], [8.83, 1.85, 2.36], [1.71, 4.25, 2.6], [10.81, 1.51, 7.48], [8.49, 5.14, 5.71], [1.96, 6.6, 2.32], [2.92, 4.62, 9.03], [10.91, 0.52, 5.0], [6.05, 3.82, 2.76], [6.32, 3.44, 6.24], [9.81, 10.24, 1.01], [4.47, 3.4, 4.79], [3.7, 6.41, 10.8], [10.4, 3.47, 5.87], [4.46, 3.89, 0.11], [6.39, 7.4, 10.21], [4.64, 10.17, 4.45], [5.7, 5.44, 5.13], [7.61, 6.17, 8.05], [3.52, 9.04, 10.17], [4.56, 1.08, 0.01], [5.72, 8.63, 1.08], [7.4, 7.45, 5.65]], "Si": [[4.08, 4.98, 10.04], [6.35, 0.42, 8.4], [11.0, 0.19, 6.58], [6.24, 6.56, 8.81], [0.79, 6.79, 1.15], [0.1, 6.69, 6.3], [6.9, 1.96, 5.98], [6.98, 9.63, 1.48], [2.77, 7.63, 10.18], [9.26, 3.4, 2.07], [9.71, 2.68, 7.12], [4.49, 3.61, 3.19], [9.83, 4.65, 4.94], [0.35, 10.69, 3.74], [1.82, 9.34, 5.81], [8.8, 9.84, 8.06], [1.02, 3.83, 1.17], [9.75, 8.96, 2.04], [8.29, 6.46, 6.61]], "Zn": [[6.83, 1.81, 2.46], [4.1, 8.87, 8.17], [8.95, 2.95, 10.19], [5.49, 6.37, 3.26], [4.9, 10.21, 10.69], [6.47, 4.34, 0.9]]}}, "density": {"method": "The volume that VASP's r²SCAN+rVV10 gave after the learned potential's quench.", "known_error": "It was 4% from the measured density (root mean square) in 45 oxide glasses and dense films.", "g_per_cm3": 2.63}, "thermal_conductivity": {"method": "Calculated by the harmonic theory of Allen and Feldman, in r²SCAN+rVV10 without spin, by our plane-wave PAW DFT code. That relaxed the cell's atoms again at its volume, to 0.003 eV/Å, and found its force constants by perturbation theory, at 500 eV and Γ. They were interpolated to 4×4×4 wavevectors, with the long-ranged forces of the Born charges. A mode's diffusivity sums its couplings to the others by the heat flux, and we gave that sum's delta function a Gaussian's standard deviation of 1.5 meV, which is four spacings of the lower half of the modes. The modes have Bose–Einstein statistics, and the structure is frozen at every temperature. Anharmonicity, the long free paths of sound waves, any electrons' heat and a film's interfaces are left out.", "known_error": "It usually reads low, and it failed its check on films. For about 55 bulk oxide glasses at room temperature, it gave a median 0.8 of the measured value, and 0.65 to 1.1 for eight in ten. About a quarter of those were measured as diffusivities, which we multiplied by our own heat capacities. For 19 oxide and nitride films the median was 0.8 too, but that range was 0.5 to 1.6, and it predicted the changes between one laboratory's films no better than assuming none. In–Zn and In–Ga–Zn oxides read 0.45 to 0.75, and no oxide of Hf or Zr could be checked. Other temperatures are nearly unchecked, and the cold values can be much lower still, as Si₃N₄'s was at 100 K.", "at_300_k_w_per_m_k": 0.696, "along_x_y_and_z_at_300_k_w_per_m_k": [0.647, 0.692, 0.747], "by_temperature_w_per_m_k": {"100 K": 0.365, "150 K": 0.493, "200 K": 0.581, "250 K": 0.646, "300 K": 0.696, "400 K": 0.765, "500 K": 0.809, "600 K": 0.838}}, "dielectric_response": {"method": "Perturbation theory in r²SCAN+rVV10 by our DFT code, on a shifted 2×2×2 mesh, with the ions' part from the harmonic modes at Γ. One soft mode can dominate that part in a cell.", "known_error": "These weren't themselves checked against measurements. In 356 oxide cells both constants were a median 2% above those of a method in VASP, whose static constant erred by about 25% against measured oxides. That one was 1.6 to 1.8 times too high for five of nine films with much La or Zr, and only 0.4 to 0.6 of the four highest measured constants, those of Nb₂O₅, SrTa₂O₆, LaLuO₃ and a bismuth borate.", "electronic_dielectric_constant": 2.35, "static_dielectric_constant": 5.12, "mean_born_charges_e": {"Al": 2.63, "B": 2.13, "O": -1.62, "Si": 3.12, "Zn": 2.09}}, "run_times": ["r²SCAN+rVV10 relaxation, perturbation theory with a field and Allen–Feldman sums in our DFT code (99 atoms): 393 s on 16 vCPUs (AMD EPYC)."]}